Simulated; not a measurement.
{"formula": "ZnFeCrO4", "space_group": "Imma", "property": "band gap", "method": {"name": "HSE06, without phonons or spin–orbit coupling", "program": "dft", "known_error": "In our tests on 44 magnetic insulators of 3d metals, HSE06 missed the measured gap, mostly an edge of absorption, by 0.7 eV on average, and was usually too wide."}, "notes": ["The least direct gap is taken within one spin.", "Excitations within a partly filled d shell can absorb light far below this gap.", "Coordinates of k are in the reciprocal axes of the conventional cell.", "The remaining notes are on the crystal's structure and ground state.", "r²SCAN+U can choose the wrong magnetic order, or give one to a crystal that really has none."], "structure": {"cell": {"a": 5.93, "b": 5.943, "c": 8.372}, "sites": [["Zn", "4e", 0, 0.25, 0.6267], ["Fe", "4c", 0.25, 0.25, 0.25], ["Cr", "4a", 0, 0, 0], ["O", "8h", 0, 0.0192, 0.2377], ["O", "8i", 0.2256, 0.25, 0.0078]], "relaxed_in": "r²SCAN+U (U = 2.5 eV on Fe and 1 eV on Cr)", "starting_structure": "a calculated one from the Materials Project"}, "values": {"band_gap_eV": 2.68, "gap_type": "indirect, but nearly direct", "valence_top_at": "zone-boundary point k = (0, 0, 1)", "conduction_bottom_at": "Γ", "least_direct_gap_eV": 2.69, "least_direct_gap_at": "zone-boundary point k = (0, 0, 1)", "sizes_of_the_largest_moments_within_atomic_spheres_μB": {"Fe": 4.04, "Cr": 2.48, "O": 0.2}}, "ground_state": {"method": "r²SCAN+U", "program": "dft", "energy_above_hull_meV_per_atom": 0, "band_gap_eV": 1.58, "magnetic_order": "ferrimagnetic"}, "notes_on_the_results": {"notes": ["Both edges belong to the minority spin."]}, "run_times": {"this_property": ["HSE06 single point with band energies (14 atoms, 48 k-points, bands at 4 k-points, spin-polarised): 37 s on 16 vCPUs (Intel Xeon)."]}}